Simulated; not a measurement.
{"formula": "KMgPO4·H2O", "space_group": "Pmn2_1", "property": "spontaneous polarisation and its reversal", "method": {"name": "r²SCAN, by the Berry phase along a path from a relaxed non-polar structure, at 0 K", "program": "The DFT code, with our own scripts for that structure, the path, the branch and the barrier", "known_error": "No measurement tests this route's polarisation, but those of 22 ferroelectric phases were typically 28% from the measured ones in our tests."}, "notes": ["The polarisation by this route is the change from the reference, a non-polar structure halfway to the reversed crystal, on the one branch that the Berry phase follows over 7 points of a path from there to the crystal, which are interpolated and not relaxed. It is the charge that this route carries, and one that moves other atoms, or turns whole molecules, can give another size or the opposite sign.", "Protons move on this route. One that turns whole molecules or groups right over isn't tried, and may be far easier, with a polarisation of another size or the opposite sign.", "The reference was relaxed with its symmetry held, and is given with its own axes, origin and order of sites.", "The ideal field comes from the path's steepest slope of the energy against the polarisation, with the whole crystal turning over at once. Real crystals switch at far lower fields, by moving the walls between domains, if they don't break down first.", "Of two far references that were found, DFT was given only the one that a learned potential, PET-OMat, chose after relaxing each itself. No value here is the potential's.", "The remaining notes are on the crystal's structure and ground state.", "The gap in r²SCAN is typically 20 to 30% too narrow, by our tests."], "caution": "Some of these results are doubtful; see the notes after them.", "values": {"spontaneous_polarisation_μC_per_cm2": null, "switching_barrier_upper_bound_meV_per_atom": 307, "polar_well_depth_upper_bound_meV_per_atom": 164, "ideal_switching_field_upper_bound_MV_per_cm": 341, "polarisation_by_this_route_μC_per_cm2": 51.8, "its_components_along_the_axes_μC_per_cm2": {"c": -51.8}, "quanta_between_branches_μC_per_cm2": {"c": 34.9}, "shifts_along_the_polarisation_Å": {"K": 0.6, "Mg": 0.0, "H": 0.36, "P": 0.33, "O1": -0.32, "O2": -0.12, "O3": 0.62, "O4": -0.09}, "reference_band_gap_eV": 5.14, "reference_energy_above_the_crystal_meV_per_atom": 164, "reference_structure": {"space_group": "P2/c", "cell": {"a": 4.761, "b": 8.647, "c": 6.693, "beta": 127.53}, "sites": [["K", "2e", 0, 0.0386, 0.25], ["Mg", "2e", 0, 0.4514, 0.25], ["H", "4g", 0.3535, 0.3024, 0.0363], ["P", "2f", 0.5, 0.7135, 0.25], ["O", "2f", 0.5, 0.8898, 0.25], ["O", "4g", 0.1427, 0.3736, 0.6149], ["O", "4g", 0.4249, 0.3037, 0.4405]]}}, "structure": {"cell": {"a": 5.575, "b": 8.227, "c": 4.753}, "sites": [["K", "2a", 0, 0.0414, 0], ["Mg", "2a", 0, 0.4831, 0.1261], ["H", "4b", 0.1394, 0.3017, 0.5499], ["P", "2a", 0, 0.7105, 0.5575], ["O", "2a", 0, 0.2887, 0.4278], ["O", "2a", 0, 0.6798, 0.8748], ["O", "2a", 0, 0.8915, 0.4952], ["O", "4b", 0.2204, 0.6239, 0.4174]], "relaxed_in": "r²SCAN", "starting_structure": "a measured one from the Crystallography Open Database"}, "ground_state": {"method": "r²SCAN", "program": "dft", "energy_above_hull_meV_per_atom": 0, "magnetic_order": "none"}, "notes_on_the_results": {"notes": ["The polarisation is given as this route's and not as the crystal's, since a path with a barrier of over 300 meV per atom doesn't show that a field could reverse the crystal.", "The shifts of the crystal's sites run from the reference to the crystal, and are measured from the mean of the O atoms. The largest shift in any direction is 1.19 Å, of H.", "The path has a hump, 43% of the way from the crystal to the reference. It may be far smaller or absent on a better path, and another route could be easier. Without the hump, the barrier would be the reference's own height.", "The path has a gap at every point that was calculated.", "Another reference, in space group Pmmn, lies 335 meV per atom above the crystal. Its unrelaxed path's barrier is 335 meV per atom. By that route the polarisation would be 87.9 μC/cm² along +c, since other atoms end in other places, and so more or less charge is carried across the crystal.", "The search went on to far references, which take a large shear, or a shift of over 1.2 Å for some atom or 0.56 Å as a root mean square. Their paths' values are printed only for comparison, since a real crystal may well not switch by so long a route.", "A far one, in space group C222_1, lies 195 meV per atom above the crystal. Its unrelaxed path's barrier is 260 meV per atom, and it carries 35.5 μC/cm²."]}, "run_times": {"this_property": ["r²SCAN relaxation, 4 runs (20 atoms): from 11 s (40 k-points, 2 steps) to 81 s (48 k-points, 16 steps) on 4 vCPUs, summing to 2.3 min.", "r²SCAN relaxation, 2 runs (20 atoms): 9 s (40 k-points, 11 steps) and 10 s (48 k-points, 2 steps) on 16 vCPUs (AMD EPYC).", "r²SCAN single point, 2 runs (20 atoms): 23 s (180 k-points) and 25 s (128 k-points) on 4 vCPUs (AMD EPYC).", "r²SCAN single point (20 atoms, 168 k-points): 12 s on 16 vCPUs (AMD EPYC).", "r²SCAN single point with band energies, 3 runs (20 atoms): from 9 s (48 k-points, bands at 122 k-points) to 16 s (32 k-points, bands at 56 k-points) on 16 vCPUs (AMD EPYC), summing to 35 s.", "r²SCAN single point with band energies, 4 runs (20 atoms): from 12 s (40 k-points, bands at 7 k-points) to 18 s (32 k-points, bands at 11 k-points) on 4 vCPUs (AMD EPYC), summing to 56 s.", "r²SCAN single point with Berry-phase polarisation, 16 runs (20 atoms): from 34 s (105 k-points) to 83 s (150 k-points) on 4 vCPUs (AMD EPYC), summing to 14 min.", "r²SCAN single point with Berry-phase polarisation, 9 runs (20 atoms, 150 k-points): 26 to 42 s each on 16 vCPUs (AMD EPYC), summing to 5.2 min.", "The learned potential PET-OMat, screening of polarisation-switching paths (20 atoms, 2 paths): 21 s on 4 vCPUs (Intel Xeon).", "Together these used 2.9 vCPU-hours."]}}